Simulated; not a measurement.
{"formula": "Sr4Mg6F19", "space_group": "I23", "property": "electric field gradients and quadrupole couplings", "method": {"name": "r²SCAN", "program": "dft", "known_error": "In our tests on 74 crystals, 83 quadrupole couplings of various elements lay typically 10% from the measured ones, and within 25% four times in five, though small ones can be far off."}, "notes": ["The gradients are for atoms at rest. Vzz is the tensor's principal value of largest size. A coupling is the size of eQVzz/h, for the isotope's tabulated quadrupole moment Q (Stone, IAEA, INDC(NDS)-0833, 2021). A site's number counts its element's sites in the structure's order."], "caution": "Some of these results are doubtful; see the notes after them.", "structure": {"cell": {"a": 9.152}, "sites": [["Sr", "8c", 0.1637, 0.1637, 0.1637], ["Mg", "12e", 0.1627, 0.5, 0], ["F", "2a", 0, 0, 0], ["F", "12d", 0.3523, 0, 0], ["F", "24f", 0.0338, 0.2888, 0.6719]], "relaxed_in": "r²SCAN", "starting_structure": "a calculated one from the Alexandria database"}, "values": {"sites": {"Sr": {"Vzz_1e21_V_per_m2": 2.02, "asymmetry": 0.0, "isotope": "87Sr", "quadrupole_coupling_size_MHz": 14.9, "highest_NQR_line_MHz": 2.48}, "Mg": {"Vzz_1e21_V_per_m2": 0.84, "asymmetry": 0.3, "Vzz_axis": "along ⟨100⟩", "isotope": "25Mg", "quadrupole_coupling_size_MHz": 4.05, "highest_NQR_line_MHz": 1.19}, "F1": {"Vzz_1e21_V_per_m2": 0.0}, "F2": {"Vzz_1e21_V_per_m2": -3.05, "asymmetry": 0.46}, "F3": {"Vzz_1e21_V_per_m2": 1.62, "asymmetry": 0.38}}}, "ground_state": {"method": "r²SCAN", "program": "dft", "energy_above_hull_meV_per_atom": 93, "magnetic_order": "none"}, "notes_on_the_results": {"notes": ["At Sr, F2 and F3, a coarser mesh of k-points may change the gradient by up to a quarter, or by 0.04 × 10²¹ V/m² where it is small.", "The remaining notes are on the crystal's structure and ground state.", "The ground state's Fermi level lies about 1.1 eV above a gap of about 7.7 eV, with 1 electron between them for every 29 atoms.", "In our runs, under 1% of the halogen-rich crystals that began from a measured structure were metals without moments. So the real crystal may distort, split its valences or take moments, and have a gap, though HSE06 seldom opened one in such a metal's own structure."]}, "run_times": {"this_property": ["r²SCAN single point with electric field gradients, 2 runs (29 atoms): 13 s (6×6×6 k-mesh) and 20 s (256 k-points) on 16 vCPUs (AMD EPYC)."]}}